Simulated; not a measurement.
{"formula": "NaMgF3", "space_group": "Pnma", "property": "relaxed structure and ground state", "method": {"name": "PBE+D3", "program": "dft", "in_general": "The crystal is relaxed with density functional theory in a plane-wave PAW code, using PBE+D3, with spin. That is PBE, a GGA functional, with the D3(BJ) correction for dispersion forces. DFT starts from a learned potential's guess (PET-MAD or PET-OMat) where that lies near the starting structure, and from the starting structure too where the guess goes far. A few collinear magnetic orders are tried wherever a moment survives, and the relaxation keeps the starting symmetry unless such an order lowers it. All this is at 0 K, for perfectly ordered crystals, without zero-point energy, spin–orbit coupling or a Hubbard U."}, "structure": {"cell": {"a": 5.526, "b": 7.693, "c": 5.368}, "sites": [["Na", "4c", 0.0498, 0.25, 0.4874], ["Mg", "4a", 0, 0, 0], ["F", "4c", 0.469, 0.25, 0.5949], ["F", "8d", 0.2037, 0.5496, 0.7007]], "relaxed_in": "PBE+D3", "starting_structure": "a measured one from the Crystallography Open Database", "before_relaxation": {"space_group": "Pnma", "cell": {"a": 5.489, "b": 7.669, "c": 5.362}, "sites": [["Na", "4c", 0.044, 0.25, 0.4906], ["Mg", "4a", 0, 0, 0], ["F", "4c", 0.4727, 0.25, 0.5863], ["F", "8d", 0.2041, 0.547, 0.703]]}}, "values": {"volume_Å3_per_atom": 11.41, "density_g_per_cm3": 3.04, "formation_energy_eV_per_atom": -3.284, "band_gap_eV": 6.96, "least_direct_gap_eV": 6.96, "magnetic_order": "none"}, "measured": ["Measured at 300 K: a = 5.489 Å, b = 7.669 Å and c = 5.362 Å (Mitchell et al., Physics and Chemistry of Minerals, 2007; COD 9010943). The relaxed volume is 1.1% larger. In the measured cell, the relaxed fractional coordinates put every atom within 0.05 Å of its measured place."], "notes_on_the_results": {"notes": ["Relaxed NaMgF₃: space group Pnma, 20 atoms in the primitive cell, 11.41 Å³ per atom, 3.04 g/cm³", "Neighbours: Na has 8 F at 2.29 to 2.71 Å [1 more F at 3.16 Å]. Mg has 6 F at 2.00 Å [MgF₆ octahedron]. F1 has 2 Mg at 2.00 Å (149° apart) and 2 Na at 2.29 and 2.39 Å. F2 has 2 Mg at 2.00 Å (149° apart) and 3 Na (1 at 2.31, 1 at 2.57 and 1 at 2.71 Å). The shortest Na–Mg distance is 3.15 Å, Na–Na 3.76 Å and Mg–Mg 3.85 Å.", "Formation energy: −3.284 eV per atom, from bcc Na (space group Im-3m), hcp Mg (space group P6_3/mmc) and F₂ molecules.", "Magnetism: no moments survive from a start with parallel spins.", "Band gap (PBE+D3): 6.96 eV, direct, at Γ. The valence bands are as high at a point near k = (0.03, 0.29, 0.03), to within 0.01 eV. Here k is in the reciprocal axes of the conventional cell."]}, "run_times": {"this_calculation": ["The learned potential PET-MAD, first guess at the structure, which DFT may not use (20 atoms): 10 s on 4 vCPUs (AMD EPYC).", "PBE+D3 single point, 2 runs (20 atoms): 7 s (36 k-points, spin-polarised) and 7 s (180 k-points) on 4 vCPUs (AMD EPYC).", "PBE+D3 relaxation (20 atoms, 36 k-points, 6 steps): 16 s on 4 vCPUs (AMD EPYC).", "PBE+D3 single point with band energies, 2 runs (20 atoms, 36 k-points): 4 s (bands at 11 k-points) and 11 s (bands at 73 k-points) on 4 vCPUs (AMD EPYC).", "s-dftd3, D3 dispersion energies at several volumes (20 atoms): 1 s on 4 vCPUs (AMD EPYC).", "Together these used 3.7 vCPU-minutes."]}}